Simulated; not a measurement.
{"formula": "MnFeIrAl", "space_group": "F-43m", "property": "orbital make-up of the electronic states", "method": {"name": "r²SCAN, with Löwdin's projections of the states", "program": "our DFT code", "known_error": "In our tests on 61 crystals, our DFT code and VASP agreed within 0.05 eV on a centre and 1 point on a share nine times in ten, but another choice of orbitals often changes a share by 10 to 60% of itself, and typically moves a centre by 0.1 eV, or by 0.3 for an early metal's d and 0.7 for a metal's p."}, "notes": ["Our DFT code projects the states on free atoms' orbitals, made orthogonal by Löwdin's method, and our own script averages over energy, so counts and shares are approximate.", "A shell's centre is the mean energy of the middle 80% of its filled states, over all its element's atoms, and its marks are the means around their 10% and 90% points. Its count includes its share of the bonds, so a formally empty shell has one too.", "Energies are from the Fermi level, and states are counted down to −12 eV, or −17 for Al 3p. A shell may have gaps between its marks, so its centre is a mean and needn't be a level. Weight in a distant band can pull a mark far out, and the centre too.", "Densities of states are of both spins, and are converged to about 5%, except beside narrow peaks and in dips. Those at the Fermi level are averaged over about 0.1 eV, so beside a steep edge they take in its tail.", "The rest of the states lies in shells that aren't named, such as most elements' outer s, or in no orbital, as between the atoms. Most metals' empty p shells aren't projected on, so their neighbours' counts and shares take in part of that weight.", "These states are calculated without spin–orbit coupling, which would split Ir 5d.", "The remaining notes are on the crystal's structure and ground state.", "r²SCAN puts the magnetic metals Cr, Fe and Co too low in energy beside many of their compounds, so one that has been made can seem unstable, most of all where that element is among its competing phases.", "r²SCAN can give a metal moments that are too large, or that the real one lacks, and can choose the wrong order."], "caution": "The crystal's structure or ground state is in some doubt; see the notes after the results.", "structure": {"cell": {"a": 5.95}, "sites": [["Mn", "4a", 0, 0, 0], ["Fe", "4c", 0.25, 0.25, 0.25], ["Ir", "4d", 0.75, 0.75, 0.75], ["Al", "4b", 0.5, 0.5, 0.5]], "relaxed_in": "r²SCAN", "starting_structure": "a calculated one from the Open Quantum Materials Database"}, "values": {"filled_shells": {"Mn 3d": {"electrons_per_atom": 5.6, "centre_eV": -2.77, "lower_mark_eV": -5.0, "upper_mark_eV": -1.0}, "Fe 3d": {"electrons_per_atom": 6.9, "centre_eV": -2.11, "lower_mark_eV": -4.4, "upper_mark_eV": -0.5}, "Ir 5d": {"electrons_per_atom": 8.2, "centre_eV": -3.51, "lower_mark_eV": -5.4, "upper_mark_eV": -1.3}, "Al 3p": {"electrons_per_atom": 2.6, "centre_eV": -4.05, "lower_mark_eV": -6.9, "upper_mark_eV": -1.1}}, "states_at_the_fermi_level_per_eV_per_atom": 0.43, "mean_states_per_eV_per_atom_in_ranges_from_the_fermi_level": {"−1.5 to 0 eV": 0.84, "−0.3 to 0 eV": 0.45, "0 to 0.3 eV": 0.43, "0 to 1.5 eV": 0.55}, "shares_at_the_fermi_level_percent": {"Fe 3d": 38, "Ir 5d": 20, "Mn 3d": 19, "Al 3p": 13, "the rest": 11}, "states_at_the_fermi_level_per_eV_per_atom_of_its_element": {"Mn 3d": 0.33, "Fe 3d": 0.65, "Ir 5d": 0.35, "Al 3p": 0.23}}, "ground_state": {"method": "r²SCAN", "program": "our DFT code", "energy_above_hull_meV_per_atom": 87, "magnetic_order": "antiferromagnetic"}, "notes_on_the_results": {"notes": ["Within 1.5 eV of the Fermi level the density of states, per eV and atom and averaged over about 0.1 eV, is highest (1.60) at the lower end of that range. Within 1.5 eV of the Fermi level it is lowest (0.38) at −1.05 eV.", "The remaining notes are on the crystal's structure and ground state.", "In its magnetic order, a distortion strains the crystal by up to 1.1% and shifts atoms by up to 0.04 Å, which is averaged out in the structure that is given."]}, "run_times": {"this_property": ["Our DFT code, r²SCAN single point with density of states (8 atoms, 10×10×10 k-mesh, 18×18×18 k-mesh for the density of states, spin-polarised): 61 s on 16 vCPUs (Intel Xeon)."]}}